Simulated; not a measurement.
{"series": "P on Li's site in different crystals", "what_changes": "the host, in order of its band gap", "about": "These values are gathered from the members' own records, and the series may have further members that aren't given here. A pair of members is compared in the methods that have both. The methods disagree on it if two put it in opposite orders, each by more than any stated margin, and it's otherwise too close to tell if one is within that margin. Signs are counted likewise. A percentage is null where the mean size is within the margin. Agreement between methods doesn't show that they're right.", "quantities": [{"quantity": "formation energy from the elements at 0 K, with the Fermi level in mid-gap, in eV", "methods_and_checks": ["The guest comes from its element at 0 K, and any atom that it replaces returns to its own, so no compound limits their chemical potentials. The Fermi level is in the middle of HSE06's gap, and each method has its own lowest charge there. The elements have r²SCAN's structures and magnetic orders in each method, but for weak moments and moves worth under 0.05 eV, and any change that r²SCAN found in a larger supercell is added in each. Unless it's noted otherwise, the r²SCAN and rev-vdW-DF2 values are VASP's, shifted by our DFT code's difference from it on single points in r²SCAN. The HSE06 value comes from the same code and supercells as its levels, with no dispersion forces. The rev-vdW-DF2 value comes from single points in VASP on r²SCAN's structures and spins, at each charge within 0.5 eV of the lowest in r²SCAN. HSE06's and rev-vdW-DF2's formation energies haven't been checked against measurements."], "members": [{"member": "LiNbO3 (R3c)", "r²SCAN": -0.48, "HSE06": -0.67, "rev-vdW-DF2": -0.2}, {"member": "LiTaO3 (R3c)", "r²SCAN": 0.97, "HSE06": 0.49, "rev-vdW-DF2": 1.06}], "agreement": {"margin": 0.1, "all methods": {"on_each_member's_sign": {"agree": 2, "disagree": 0}, "on_each_pair's_order": {"agree": 1, "disagree": 0}}, "HSE06 against r²SCAN": {"on_each_member's_sign": {"agree": 2, "disagree": 0}, "on_each_pair's_order": {"agree": 1, "disagree": 0}, "mean_difference": -0.335, "mean_absolute_difference_as_percent_of_the_mean_size": 46.2, "mean_absolute_difference_in_changes_between_members_as_percent_of_their_mean_size": 20.0}, "rev-vdW-DF2 against r²SCAN": {"on_each_member's_sign": {"agree": 2, "disagree": 0}, "on_each_pair's_order": {"agree": 1, "disagree": 0}, "mean_difference": 0.185, "mean_absolute_difference_as_percent_of_the_mean_size": 25.5, "mean_absolute_difference_in_changes_between_members_as_percent_of_their_mean_size": 13.1}}}]}